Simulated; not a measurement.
{"formula": "Li8Bi2PdO10", "space_group": "C2/m", "property": "Bader charges", "method": {"name": "r²SCAN, with Bader's analysis of the density", "program": "our DFT code", "known_error": "In our tests on over 100 crystals, our DFT code's and VASP's mean charges of an element differed by 0.01 e in the median, and by about 0.3 e at most, in perchlorates, where our DFT code's match a calculation with all the electrons."}, "notes": ["Sites are numbered by element in the order of the structure's list, and are given only where an element's atoms differ by 0.05 e or more.", "A Bader charge is not an oxidation state: in a salt it's usually smaller, and in an alloy it also counts how the atoms share the space.", "Our own script averages the atoms' charges, and gives any maximum of the density on a bond between two like atoms of a non-metal or metalloid to those atoms.", "The values leave out spin–orbit coupling.", "The remaining notes are on the crystal's structure and ground state.", "In our tests on compounds of Rh, Ir, Pd, Pt or Au with oxygen or a halogen, the gap in r²SCAN was typically 30 to 50% narrower than HSE06's, which may itself be too wide."], "structure": {"cell": {"a": 9.665, "b": 4.212, "c": 11.031, "beta": 105.58}, "sites": [["Li", "4i", 0.0831, 0, 0.613], ["Li", "4i", 0.2484, 0, 0.907], ["Li", "4i", 0.3798, 0, 0.5391], ["Li", "4i", 0.4513, 0, 0.1972], ["Bi", "4i", 0.1834, 0, 0.2804], ["Pd", "2a", 0, 0, 0], ["O", "4i", 0.0362, 0, 0.8299], ["O", "4i", 0.1293, 0, 0.4463], ["O", "4i", 0.2121, 0, 0.0917], ["O", "4i", 0.326, 0, 0.7389], ["O", "4i", 0.4002, 0, 0.3592]], "relaxed_in": "r²SCAN", "starting_structure": "a measured one from the Crystallography Open Database"}, "values": {"mean_charges_e": {"Li": 0.9, "Bi": 2.55, "Pd": 0.76, "O": -1.31}, "charges_of_unlike_sites_e": {"O1": -1.22, "O2": -1.36, "O3": -1.23, "O4": -1.36, "O5": -1.37}, "mean_basin_volumes_Å3": {"Li": 3.1, "Bi": 12.3, "Pd": 20.2, "O": 14.7}}, "ground_state": {"method": "r²SCAN", "program": "our DFT code", "energy_above_hull_meV_per_atom": 0, "magnetic_order": "none"}, "run_times": {"this_property": ["Our DFT code, r²SCAN single point with Bader charges (21 atoms, 200 k-points): 9 s on 16 vCPUs (AMD EPYC)."]}}